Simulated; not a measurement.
{"formula": "Cs3CePa3Se8", "space_group": "R-3m", "property": "orbital make-up of the electronic states", "method": {"name": "r²SCAN+rVV10, with Löwdin's projections of the states", "program": "our DFT code", "known_error": "In our tests on 61 crystals, our DFT code and VASP agreed within 0.05 eV on a centre and 1 point on a share nine times in ten, but another choice of orbitals often changes a share by 10 to 60% of itself, and typically moves a centre by 0.1 eV, or by 0.3 for an early metal's d and 0.7 for a metal's p."}, "notes": ["Our DFT code projects the states on free atoms' orbitals, made orthogonal by Löwdin's method, and our own script averages over energy, so counts and shares are approximate.", "A shell's centre is the mean energy of the middle 80% of its filled states, over all its element's atoms, and its marks are the means around their 10% and 90% points. Its count includes its share of the bonds, so a formally empty shell has one too.", "Energies are from the Fermi level, and states are counted down to −12 eV, or −17 for Cs 5p, Ce 5d, Pa 6d and Se 4p. A shell may have gaps between its marks, so its centre is a mean and needn't be a level. Weight in a distant band can pull a mark far out, and the centre too.", "In reality the 5f states of Pa are much changed by spin–orbit coupling and by correlation, which are left out, so their figures are only a rough guide.", "Densities of states are of both spins, and are converged to about 5%, except beside narrow peaks and in dips. Those at the Fermi level are averaged over about 0.1 eV, so beside a steep edge they take in its tail.", "The empty d shell of Cs isn't projected on, though those of Ca, Sr and Ba are. So the other atoms' figures take in part of that weight, and can read up to about a fifth higher than they would beside one of those three.", "The rest of the states lies in shells that aren't named, such as most elements' outer s, or in no orbital, as between the atoms. Most metals' empty p shells aren't projected on, so their neighbours' counts and shares take in part of that weight.", "The d shells of Ce and Pa are wide enough to take in part of the neighbours' states, so their weight in the filled states and at the Fermi level can be too high.", "These states are calculated without spin–orbit coupling, which would split Ce 4f, Cs 5p and Se 4p.", "The remaining notes are on the crystal's structure and ground state.", "Few compounds of Pa have been made, so a missing competing phase is likelier than usual.", "r²SCAN leaves the 4f electron of trivalent Ce at the Fermi level, which can make an insulator a metal. A partly filled 4f shell has several states in r²SCAN, and a calculation can end in one that is up to 0.1 eV per atom above the lowest.", "A partly filled 5f shell has several states in r²SCAN, and a calculation can end in one that is up to 0.1 eV per atom above the lowest, with another gap and another ranking of the magnetic orders.", "r²SCAN puts the filled 5f levels of protactinium too high and the empty ones too low, which can close a gap, and then makes its magnetic order unreliable.", "r²SCAN+rVV10 can give a metal moments that are too large, or that the real one lacks, and can choose the wrong order."], "caution": "The crystal's structure or ground state is in some doubt; see the notes after the results.", "structure": {"cell": {"a": 8.468, "c": 25.444}, "sites": [["Cs", "9d", 0.5, 0, 0.5], ["Ce", "3a", 0, 0, 0], ["Pa", "9e", 0.5, 0, 0], ["Se", "6c", 0, 0, 0.2694], ["Se", "18h", 0.1628, 0.8372, 0.6032]], "relaxed_in": "r²SCAN+rVV10", "starting_structure": "a calculated one from the Alexandria database"}, "values": {"filled_shells": {"Cs 5p": {"electrons_per_atom": 6.0, "centre_eV": -10.16, "lower_mark_eV": -10.5, "upper_mark_eV": -10.0}, "Ce 5d": {"electrons_per_atom": 1.8, "centre_eV": null, "lower_mark_eV": null, "upper_mark_eV": -2.2}, "Ce 4f": {"electrons_per_atom": 1.2, "centre_eV": -0.8, "lower_mark_eV": -2.7, "upper_mark_eV": -0.4}, "Pa 6d": {"electrons_per_atom": 2.4, "centre_eV": null, "lower_mark_eV": null, "upper_mark_eV": -1.6}, "Pa 5f": {"electrons_per_atom": 1.9, "centre_eV": -0.95, "lower_mark_eV": -3.4, "upper_mark_eV": -0.1}, "Se 4p": {"electrons_per_atom": 4.6, "centre_eV": -3.58, "lower_mark_eV": -4.6, "upper_mark_eV": -2.8}}, "states_at_the_fermi_level_per_eV_per_atom": 0.51, "mean_states_per_eV_per_atom_in_ranges_from_the_fermi_level": {"−1.5 to 0 eV": 0.27, "−0.3 to 0 eV": 1.0, "0 to 0.3 eV": 0.33, "0 to 1.5 eV": 1.66}, "shares_at_the_fermi_level_percent": {"Pa 5f": 43, "Pa 6d": 33, "Se 4p": 7, "Ce 4f": 5, "Ce 5d": 4, "the rest": 7}, "states_at_the_fermi_level_per_eV_per_atom_of_its_element": {"Ce 5d": 0.33, "Ce 4f": 0.39, "Pa 6d": 0.84, "Pa 5f": 1.1, "Se 4p": 0.063}}, "ground_state": {"method": "r²SCAN+rVV10", "program": "our DFT code", "energy_above_hull_meV_per_atom": 39, "magnetic_order": "ferromagnetic", "kind_of_order_is_decided_in_this_method": false}, "notes_on_the_results": {"notes": ["Part of Ce 5d lies far down, among the s bands, which pull its lower mark down to −11.9 eV, and can pull its centre too, which comes out at −4.35 eV, so neither is given as a value.", "Part of Pa 6d lies far down, among the s bands, which pull its lower mark down to −13.2 eV, and can pull its centre too, which comes out at −4.81 eV, so neither is given as a value.", "Within 1.5 eV of the Fermi level the density of states, per eV and atom and averaged over about 0.1 eV, is highest (3.77) at the upper end of that range. Unaveraged, it is under 0.002, as in a gap or a very light band, from about −2.48 to −0.68 eV.", "The remaining notes are on the crystal's structure and ground state.", "The ground state's moments on protactinium are the spins alone, without the orbital moments that spin–orbit coupling brings. The real moments on protactinium, and their order, may be quite different, or they may vanish.", "The magnetic order is undecided, since the lowest states are too close to rank with confidence.", "The magnetic order is in doubt, since the runs that ranked the orders may have filled the orbitals differently.", "Spin–orbit coupling takes the ground state's density of states at the Fermi level from 0.51 to 0.69 per eV per atom. So large a change may come from a sharp peak, and is then unreliable."]}, "run_times": {"this_property": ["Our DFT code, r²SCAN+rVV10 single point with density of states (15 atoms, 5×5×5 k-mesh, 10×10×10 k-mesh for the density of states, spin-polarised): 3.2 min on 16 vCPUs (Intel Xeon)."]}}